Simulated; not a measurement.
{"formula": "KAuZrS3", "space_group": "P2_1/m", "property": "Mössbauer parameters", "of": {"nucleus": "197Au"}, "method": {"name": "r²SCAN", "program": "dft", "known_error": "Those of linear gold(I) were 11 to 38% too small, and those of square-planar gold(III) up to 1.9 mm/s off, most of all where the measured one is near zero."}, "notes": ["Spin–orbit coupling is left out, which can move the gradients at and beside Au. In our tests it moved some heavy elements' by next to nothing, and Bi's in Bi₂Se₃ by over half."], "caution": "The crystal's structure or ground state is in some doubt; see the notes after the results.", "values": {"sites": {"Au": {"isomer_shift_mm_per_s": null, "quadrupole_splitting_mm_per_s": 2.55, "Vzz_1e21_V_per_m2": 24.0, "asymmetry": 0.12, "Vzz_axis": "along c"}}}, "structure": {"cell": {"a": 8.468, "b": 3.735, "c": 9.56, "beta": 108.76}, "sites": [["K", "2e", 0.2127, 0.25, 0.2335], ["Au", "2e", 0.116, 0.25, 0.541], ["Zr", "2e", 0.6793, 0.25, 0.1562], ["S", "2e", 0.1235, 0.25, 0.8607], ["S", "2e", 0.5455, 0.25, 0.8689], ["S", "2e", 0.6917, 0.25, 0.4271]], "relaxed_in": "r²SCAN", "starting_structure": "a calculated one from the Alexandria database"}, "ground_state": {"method": "r²SCAN", "program": "dft", "energy_above_hull_meV_per_atom": 21, "magnetic_order": "none"}, "notes_on_the_results": {"notes": ["The parameters are for atoms at rest. Velocities are for the γ ray of 77.3 keV. The splitting has the sign of eQVzz, for the ground level's tabulated quadrupole moment Q of +547 mb (Stone, IAEA, INDC(NDS)-0833, 2021).", "At Au the isomer shift comes out as +1.66 mm/s.", "By Löwdin's projections in the DFT code, Au's d orbitals hold 9.58 electrons, and dxy + dx²−y² − (dxz + dyz)/2 − dz² is −0.22, with z along the axis of Vzz. These counts move charge from anions to cations, so they compare only between sites with like neighbours, and to about 0.03 electron. A positive imbalance makes Vzz more positive, but uneven p orbitals, which aren't counted, often outweigh it.", "The isomer shift is against a source in Pt, from the density at the nucleus by a straight line that is fitted to the measured shifts of 12 sites. It misses those by nearly a fifth of their range, so the shift isn't given as a value.", "The remaining notes are on the crystal's structure and ground state.", "In r²SCAN, a gap as narrow as this crystal's is often half the real one, or less."]}, "run_times": {"this_property": ["r²SCAN single point with electric field gradients (12 atoms, 140 k-points): 40 s on 4 vCPUs (Intel Xeon).", "r²SCAN single point (12 atoms, 140 k-points): 22 s on 4 vCPUs (Intel Xeon).", "Together these used 4.1 vCPU-minutes."]}}